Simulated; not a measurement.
{"formula": "Ba2Zr7O16", "space_group": "R-3", "property": "point defect", "of": {"defect": "O vacancy", "site": ["O", "18f", 0.0132, 0.2889, 0.1374]}, "method": {"name": "DD-RSH-CAM supercell at one k-point, with the atoms held where r²SCAN left them after a search in PBEsol, and corrected for its size", "program": "VASP 6.6.1, with our DFT code for the band gap and the permittivities, and pydefect 0.10.1 for the correction", "known_error": "Seven anion vacancies' levels were 0.2 eV from measured ones on average."}, "notes": ["VASP then ran DD-RSH-CAM on three of the defect's structures and on the perfect cell, with the atoms held. Those are the states that were stable in r²SCAN or might become so, and the hybrid hasn't tested any other charge. The valence-band top is the perfect cell's highest level, moved by r²SCAN's step from its k-point to the true top, and the gap of 6.5 eV is DD-RSH-CAM's by our DFT code. DD-RSH-CAM's share of exact exchange falls from 100% at short range to 22% at long range, which is the inverse of the crystal's electronic permittivity, and is half way between at 0.3 Å. Where a band edge is made of d levels whose shell isn't full, DD-RSH-CAM's gap can be far too wide: by 1 to 3 eV in the monoxides from MnO to NiO (Liu et al., 2020, J. Phys.: Condens. Matter 32, 015502). In our tests it is 0.7 eV too wide in TiO₂, whose shell is empty, and in LiCoO₂, whose cobalt has no moment, it is 6.5 eV where HSE06 gives 4.2.", "The remaining notes are on the crystal's structure and ground state.", "The gap in r²SCAN is typically 20 to 30% too narrow, by our tests."], "caution": "Some of these results are doubtful; see the notes after them.", "structure": {"cell": {"a": 6.479, "c": 27.197}, "sites": [["Ba", "6c", 0, 0, 0.3337], ["Zr", "3a", 0, 0, 0], ["Zr", "18f", 0.0021, 0.3689, 0.8837], ["O", "6c", 0, 0, 0.2342], ["O", "6c", 0, 0, 0.4315], ["O", "18f", 0.0054, 0.2693, 0.9551], ["O", "18f", 0.0132, 0.2889, 0.1374]], "relaxed_in": "r²SCAN", "starting_structure": "a calculated one from the Materials Project"}, "values": {"host_band_gap_eV": 6.49, "stable_charges": [2, 1, 0], "further_charges_may_be_stable": true, "transition_levels": [{"charges": "+2/+1", "above_valence_band_eV": 4.5, "below_conduction_band_eV": 1.99}, {"charges": "+1/0", "above_valence_band_eV": 4.73, "below_conduction_band_eV": 1.77}]}, "ground_state": {"method": "r²SCAN", "program": "our DFT code", "energy_above_hull_meV_per_atom": 34, "magnetic_order": "none"}, "notes_on_the_results": {"notes": ["Charges from +2 to 0 were calculated, in a supercell of 75 atoms whose images lie 9.8 Å apart. There, at one mean-value k-point, away from Γ, VASP relaxed eight defect structures with PBEsol, and then, with r²SCAN, the best at each charge that the defect held. A relaxation stops, often at its first step in the second functional, once it is predicted to gain under 4 meV more in the first or 8 meV in the second, and that gain is counted. One that runs out of steps may have up to 50 meV left. The size correction (after Kumagai and Oba) uses a static permittivity of 21 to 24 by axis. Of three sites it is on the one that is lowest at a charge of +2, by 0.25 and 0.44 eV in PBEsol. Its other charges were started only there, and on another site its levels may differ. Of the four sites that O has, only three were calculated.", "As the Fermi level rises through the gap, the defect's charge goes from +2 to +1, then 0. (+2/+1) lies 4.50 eV above the valence-band top and 1.99 eV below the conduction-band bottom. (+1/0) lies 4.73 eV above the valence-band top and 1.77 eV below the conduction-band bottom. No negative state was found to be stable in the gap.", "Counting from the valence-band top, the study from r²SCAN's energies, in HSE06's gap of 5.4 eV, has (+2/+1) at 3.69 eV; (+1/0) at 3.97 eV. That puts (+2/+1) 1.73 eV and (+1/0) 1.45 eV below HSE06's conduction-band bottom.", "At a charge of +2, its 4 nearest Zr (at first 2.17 to 2.34 Å away) move about 0.2 Å outwards, and its 3 nearest O (at first 2.52 to 2.62 Å away) move by 0.2 to 0.5 Å inwards. At a charge of +1, with one unpaired electron and 70% of the atoms' spin on four Zr, its 4 nearest Zr (at first 2.17 to 2.34 Å away) move about 0.1 Å outwards, and its 3 nearest O (at first 2.52 to 2.62 Å away) move about 0.15 Å inwards. At a charge of 0, its 4 nearest Zr (at first 2.17 to 2.34 Å away) move by under 0.05 Å on average, and its 3 nearest O (at first 2.52 to 2.62 Å away) move about 0.05 Å inwards.", "No run was made at a negative charge, since the search stops where PBEsol shows no level of the defect's own for more electrons, so such a state isn't ruled out.", "The charge +1 is stable by only 0.12 eV, which is within this method's error, so it may not be stable at all."]}, "run_times": {"this_property": ["Our DFT code, r²SCAN DFPT permittivity and Born charges with their ground state (25 atoms, 32 k-points, further k-points of its own for the field's response): 90 s on 4 vCPUs (Intel Xeon Platinum 8488C).", "Our DFT code, RPA@r²SCAN dielectric matrix at one q-point with its ground state (25 atoms, 4 k-points, 1,375 empty bands, 150 eV screening cutoff): 33 s on 16 vCPUs (AMD EPYC).", "Our DFT code, DD-RSH-CAM single point (25 atoms, 25 k-points): 40 s on 16 vCPUs (AMD EPYC).", "Our DFT code, DD-RSH-CAM's screened stand-in single point with band energies (25 atoms, 25 k-points, bands at 4 k-points): 2.0 min on 16 vCPUs (AMD EPYC).", "Our DFT code, r²SCAN single point (25 atoms, 32 k-points): 13 s on 4 vCPUs (Intel Xeon Platinum 8259CL).", "Our DFT code, HSE06 single point with band energies (25 atoms, 25 k-points, bands at 4 k-points): 82 s on 16 vCPUs (AMD EPYC).", "Our DFT code, r²SCAN single point with band energies (25 atoms, 81 k-points, bands at 4 k-points): 16 s on 4 vCPUs (AMD EPYC).", "Our DFT code, r²SCAN DFPT Γ-point phonons, permittivity and Born charges with their ground state (25 atoms, 32 k-points, further k-points of its own for the field's response): 55 s on 16 vCPUs (Intel Xeon).", "pydefect, finite-size charge corrections, 10 runs: 2 to 3 s each on 4 vCPUs (AMD EPYC), summing to 25 s.", "Its runs, timed or not, include those on the perfect crystal, and the semilocal search for the defect's structures."]}}